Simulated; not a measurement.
{"property": "XPS core-level shifts at a defect", "host": "zinc-blende ZnSe", "formula": "ZnSe", "space_group": "F-43m", "defect": "a vacancy of Zn next to an interstitial H", "symbol": "v_Zn–H_i(-1)", "charge": -1, "series": ["Core-level shifts of the host's atoms around an interstitial guest next to a vacancy of Zn in zinc-blende ZnSe"], "method": "Every value is calculated by DFT, and not measured, in the plane-wave PAW program VASP 6.6.1. The cell has 216 sites, on a lattice from r²SCAN in our DFT code, with one mean-value k-point, a cutoff of 320 eV, a finer grid for the density than usual and the PAW files H, Se_GW and Zn. The start is the lowest state of this charge in an earlier search of many sites, shapes and spins, in r²SCAN and HSE06. Its relaxation is in the meta-GGA r²SCAN, as a closed shell. That state's bonds, charges and core levels are used to choose at most three atoms, within 5.5 Å of the defect. On that structure, r²SCAN, the screened hybrid HSE06 and the GGA PBEsol give each one's binding energy as the difference of two total energies (ΔSCF), without and with a whole core hole. Its electron leaves the cell, the valence electrons relax, and the atoms and the other core electrons are held. The hole has no spin, and there is no spin–orbit coupling. Such an energy holds a constant of the PAW file, so only its shift is given, from a reference in the same supercell. Our own code aligns each cell with the perfect one by its far atoms' core levels, and takes out the potential of a charged defect's images, as Kumagai and Oba's point charges (Phys. Rev. B 89, 195205) in the crystal's calculated static permittivity. Bader charges are from critic2, with the smooth valence density summed in the whole density's basins, so they can differ from all-electron ones. The warm-ups start from neutral atoms' density, which in a charged cell draws a harmless warning from VASP's mixer (BRMIX).", "definitions": "A positive shift is to a higher binding energy. It's that between two peaks of one sample, with one Fermi level, in the limit of few defects. A defect that moves the Fermi level also moves all the peaks together, which isn't counted. A charged defect's own potential is counted, with no screening by free carriers or by a nearby defect of the other sign. The initial-state part is from the Kohn–Sham core level in the ground state, and the screening part is the rest, which is negative where the electrons screen the hole better than at the reference. The final state is the one that an SCF with a closed shell reached, and there are no satellites, widths or intensities. Few atoms lie beside a dilute defect, so a shift doesn't show that its peak could be seen. A small v is a vacancy.", "lab_check": "This method missed its lab check, whose mark was a mean miss of 25%. On 36 shifts of a host's atom with one or two known bonds changed, r²SCAN's mean miss was 0.63 eV, or 56% of the measured shifts' mean size (59% in HSE06 and 52% in PBEsol). Of the 34 that were measured at 0.3 eV or more, it gave 33 the right sign and 1 almost no shift, but it gave the smaller shift of Si–H in silicon the wrong sign. All are lines of O, C, Si, Ge or As, so no metal's line was checked, and none was measured at a lone defect in a bulk crystal. They are of the same bond at a surface, at an interface or in a film, where its strain, screening and charge differ. Our shift was too large in 13 of the 14 where our defect was charged (mostly O–H), and too small in 15 of the 22 where it was neutral. On 6 shifts between two forms of a guest, mostly in heavily doped or implanted samples, r²SCAN's mean miss was 2.55 eV (89%), with every sign right. Most of that miss is from two shifts in SiO₂ between forms of opposite charge, which it made about 2.5 times too large.", "known_error": "In our tests in r²SCAN, a cell about twice as large moved 35 shifts at 16 charged defects by a mean 0.02 eV (1.5% of their mean size) and at most 0.08, and 12 shifts at 6 neutral ones by a mean 0.04 eV (6%) and at most 0.15, at a deep defect in silicon. A cutoff of 600 eV with harder PAW files for the light elements moved 20 shifts by a mean 0.01 eV (0.7%). Like atoms' core levels in the perfect cells differ by up to 0.04 eV, and mostly by under 0.01, so a shift of under 0.1 eV means little. Searching 61 defects again, with three times the random moves, found a lower state at 7 of their 183 stable charges (4%).", "notes": ["H has no core level."], "lines": [{"line": "Se 3d", "atom": "Se2", "which": "an Se that is bonded to H, and is on or near a site of its own, 1.5 Å from the nearest part of the defect", "neighbours_in_r²SCAN": "1 H at 1.48 Å and 3 Zn at 2.50 to 2.51 Å", "Bader_charge_in_r²SCAN_e": -0.38, "against": "the line of Se in the perfect crystal", "shift_eV": {"r²SCAN": 0.66, "HSE06": 0.67, "PBEsol": 0.56}, "agreement_between_methods": "The three methods agree on the sign. They span 0.11 eV, or 17% of their mean size.", "parts_in_r²SCAN_eV": {"initial_state": 0.44, "screening": 0.22}, "alignment_and_images_included_in_r²SCAN_eV": -0.26, "reference_sites_in_r²SCAN": [{"neighbours": "4 Zn at 2.45 Å", "Bader_charge_e": -0.8}]}, {"line": "Se 3d", "atom": "Se5", "which": "of the Se at and around the defect, the one with the largest initial-state shift, which is on or near a site of its own, 2.3 Å from the nearest part of the defect", "neighbours_in_r²SCAN": "3 Zn at 2.39 to 2.40 Å", "Bader_charge_in_r²SCAN_e": -0.76, "against": "the line of Se in the perfect crystal", "shift_eV": {"r²SCAN": -0.98, "HSE06": -1.02, "PBEsol": -0.91}, "agreement_between_methods": "The three methods agree on the sign. They span 0.11 eV, or 11% of their mean size.", "parts_in_r²SCAN_eV": {"initial_state": -1.01, "screening": 0.03}, "alignment_and_images_included_in_r²SCAN_eV": -0.26, "reference_sites_in_r²SCAN": [{"neighbours": "4 Zn at 2.45 Å", "Bader_charge_e": -0.8}]}, {"line": "Zn 2p", "atom": "Zn11", "which": "of the Zn at and around the defect, the one with the largest initial-state shift, which is on or near a site of its own, 3.9 Å from the nearest part of the defect", "neighbours_in_r²SCAN": "4 Se at 2.40 to 2.49 Å", "Bader_charge_in_r²SCAN_e": 0.79, "against": "the line of Zn in the perfect crystal", "shift_eV": {"r²SCAN": -0.51, "HSE06": -0.52, "PBEsol": -0.48}, "agreement_between_methods": "The three methods agree on the sign. They span 0.04 eV, or 8% of their mean size.", "parts_in_r²SCAN_eV": {"initial_state": -0.52, "screening": 0.01}, "alignment_and_images_included_in_r²SCAN_eV": -0.25, "reference_sites_in_r²SCAN": [{"neighbours": "4 Se at 2.45 Å", "Bader_charge_e": 0.8}]}], "structure_in_r²SCAN": {"shape": "One H lies between the sites, with 1 Se at 1.48 Å. A 4-fold site of Zn is empty, 1.16 Å from the H.", "largest_force_eV_per_Å": 0.02, "triplet_above_the_closed_shell_at_this_structure_and_k_point_eV": 2.36, "nearest_and_most_shifted_atoms": {"columns": "atom, x, y and z (Å from the defect's middle), Bader charge (e), and initial-state shift (eV; Se 3d and Zn 2p) from its own site in the perfect crystal, or for one of the defect's own atoms from its reference", "rows": ["H1 0.332 0.332 0.340 +0.02 –", "Se2 1.193 1.192 1.187 -0.38 +0.44", "Se3 -1.646 -1.650 1.006 -0.76 -1.00", "Se4 1.011 -1.652 -1.655 -0.76 -1.01", "Se5 -1.653 1.013 -1.656 -0.76 -1.01", "Zn6 -0.423 2.548 2.539 +0.80 -0.11", "Zn7 2.550 -0.424 2.543 +0.80 -0.11", "Zn8 2.542 2.544 -0.433 +0.80 -0.11", "Zn9 -3.085 -3.084 -0.273 +0.79 -0.52", "Zn10 -0.265 -3.086 -3.096 +0.79 -0.52", "Zn11 -3.088 -0.266 -3.094 +0.79 -0.52", "Zn12 2.426 -0.425 -3.133 +0.79 -0.48", "Zn13 -3.125 -0.421 2.420 +0.79 -0.48", "Zn14 -0.425 2.428 -3.134 +0.79 -0.48", "Zn15 -0.414 -3.129 2.423 +0.79 -0.48", "Zn16 2.430 -3.130 -0.427 +0.79 -0.48"]}, "primitive_cell_Å": ["2.8333 -2.8333 0.0000", "-2.8333 0.0000 -2.8333", "2.8333 2.8333 0.0000"], "supercell_matrix": [[-3, 0, 3], [-3, 0, -3], [-3, -6, -3]], "nearest_image_Å": 17}, "run_times": ["r²SCAN relaxation in VASP, with core levels and a triplet's single point (216 atoms): 2,361 s on 16 vCPUs (AMD EPYC).", "r²SCAN relaxation of the perfect cell in VASP, with core levels (216 atoms): 1,270 s on 16 vCPUs (AMD EPYC).", "r²SCAN single point in VASP, and its Bader charges in critic2, 2 runs (216 atoms): 962 to 996 s each on 16 vCPUs (AMD EPYC).", "r²SCAN single points without a core hole and with each, in VASP, from a semilocal warm-up, 3 runs (216 atoms): 1,303 to 2,885 s each on 16 vCPUs (AMD EPYC, Intel Xeon).", "HSE06 single point without a core hole, in VASP, from a semilocal warm-up, 2 runs (216 atoms): 5,314 to 6,090 s each on 16 vCPUs (Intel Xeon).", "HSE06 single point with a core hole, in VASP, from a semilocal warm-up, 5 runs (216 atoms): 5,000 to 6,619 s each on 16 vCPUs (AMD EPYC, Intel Xeon).", "PBEsol single points without a core hole and with each, in VASP, from a semilocal warm-up, 3 runs (216 atoms): 960 to 1,801 s each on 16 vCPUs (AMD EPYC, Intel Xeon).", "PBEsol single point without a core hole, in VASP, from a semilocal warm-up (216 atoms): 450 s on 16 vCPUs (AMD EPYC)."]}